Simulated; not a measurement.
{"formula": "AcI2Br", "space_group": "Cmcm", "property": "electric field gradients and quadrupole couplings", "method": {"name": "r²SCAN+rVV10", "program": "dft", "known_error": "In our tests on 74 crystals, 83 quadrupole couplings of various elements lay typically 10% from the measured ones, and within 25% four times in five, though small ones can be far off."}, "notes": ["The gradients are for atoms at rest. Vzz is the tensor's principal value of largest size. A coupling is the size of eQVzz/h, for the isotope's tabulated quadrupole moment Q (Stone, IAEA, INDC(NDS)-0833, 2021).", "Spin–orbit coupling is left out, which can move the gradients at and beside I. In our tests it moved some heavy elements' by next to nothing, and Bi's in Bi₂Se₃ by over half.", "We haven't compared a gradient at Ac with measurement, so the known error doesn't cover it.", "The remaining notes are on the crystal's structure and ground state.", "The gap of a halide in r²SCAN+rVV10 is typically 25 to 35% too narrow, by our tests.", "With spin–orbit coupling a gap in r²SCAN+rVV10 is usually too narrow, so it needn't be nearer the real one than the gap without."], "structure": {"cell": {"a": 4.514, "b": 13.754, "c": 10.162}, "sites": [["Ac", "4c", 0, 0.2393, 0.25], ["I", "8f", 0, 0.1373, 0.5629], ["Br", "4c", 0, 0.5892, 0.25]], "relaxed_in": "r²SCAN+rVV10", "starting_structure": "a calculated one from the Alexandria database"}, "values": {"sites": {"Ac": {"Vzz_1e21_V_per_m2": -12.2, "asymmetry": 0.11}, "I": {"Vzz_1e21_V_per_m2": -8.34, "asymmetry": 0.76, "isotope": "127I", "quadrupole_coupling_size_MHz": 139, "highest_NQR_line_MHz": 38.2}, "Br": {"Vzz_1e21_V_per_m2": -11.7, "asymmetry": 0.07, "Vzz_axis": "along c", "isotope": "79Br", "quadrupole_coupling_size_MHz": 87.3, "highest_NQR_line_MHz": 43.7}}}, "ground_state": {"method": "r²SCAN+rVV10", "program": "dft", "energy_above_hull_meV_per_atom": 24, "magnetic_order": "none"}, "notes_on_the_results": {"notes": ["By Löwdin's projections, Br's p orbital along the axis of Vzz holds 1.84 electrons, and the two across it 1.74 each on average. These counts move charge from anions to cations, so they compare only between sites with like neighbours, and to about 0.03 electron. In our tests an imbalance of under 0.2 electron followed the gradient poorly."]}, "run_times": {"this_property": ["r²SCAN+rVV10 single point with electric field gradients (8 atoms, 144 k-points): 52 s on 4 vCPUs (Intel Xeon).", "r²SCAN+rVV10 single point (8 atoms, 144 k-points): 61 s on 4 vCPUs (Intel Xeon).", "Together these used 7.5 vCPU-minutes."]}}